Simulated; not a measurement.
{"formula": "C7H14N4O5S", "space_group": "P1", "property": "orbital make-up of the electronic states", "method": {"name": "r²SCAN+rVV10, with Löwdin's projections of the states", "program": "our DFT code", "known_error": "In our tests on 61 crystals, our DFT code and VASP agreed within 0.05 eV on a centre and 1 point on a share nine times in ten, but another choice of orbitals often changes a share by 10 to 60% of itself, and typically moves a centre by 0.1 eV, or by 0.3 for an early metal's d and 0.7 for a metal's p."}, "notes": ["Our DFT code projects the states on free atoms' orbitals, made orthogonal by Löwdin's method, and our own script averages over energy, so counts and shares are approximate.", "A shell's centre is the mean energy of the middle 80% of its filled states, over all its element's atoms, and its marks are the means around their 10% and 90% points. Its count includes its share of the bonds, so a formally empty shell has one too.", "Energies are from the valence-band top, and states are counted down to −12 eV. A shell may have gaps between its marks, so its centre is a mean and needn't be a level. Weight in a distant band can pull a mark far out, and the centre too.", "The shares of the highest filled and the lowest empty state are means over any states that are degenerate with them. Those within 0.3 eV can differ, since a flatter band nearby can outweigh that state.", "The rest of the states lies in shells that aren't named, such as most elements' outer s, or in no orbital, as between the atoms.", "The remaining notes are on the crystal's structure and ground state.", "In a crystal of molecules, the gap in r²SCAN+rVV10 was typically 35 to 45% narrower than by G₀W₀ in our tests."], "caution": "Some of these results are doubtful; see the notes after them.", "structure": {"cell": {"a": 4.76, "b": 5.269, "c": 10.508, "alpha": 101.94, "beta": 92.39, "gamma": 89.27}, "sites": [["C", "1a", 0, 0, 0], ["C", "1a", 0.0091, 0.9647, 0.2392], ["C", "1a", 0.1944, 0.1923, 0.2931], ["C", "1a", 0.493, 0.4402, 0.4336], ["C", "1a", 0.8118, 0.0533, 0.8874], ["C", "1a", 0.8287, 0.9901, 0.1186], ["C", "1a", 0.9757, 0.0722, 0.7691], ["H", "1a", 0.0937, 0.8937, 0.7351], ["H", "1a", 0.0848, 0.4397, 0.8372], ["H", "1a", 0.1439, 0.7929, 0.212], ["H", "1a", 0.154, 0.1563, 0.0264], ["H", "1a", 0.2434, 0.2035, 0.5943], ["H", "1a", 0.3208, 0.7633, 1.004], ["H", "1a", 0.4458, 0.9695, 0.517], ["H", "1a", 0.4898, 0.287, 0.8803], ["H", "1a", 0.5779, 0.6627, 0.2953], ["H", "1a", 0.6611, 0.8932, 0.8577], ["H", "1a", 0.6988, 0.1642, 0.1408], ["H", "1a", 0.7339, 0.6211, 0.0421], ["H", "1a", 0.827, 0.1022, 0.6912], ["H", "1a", 0.9407, 0.925, 0.416], ["O", "1a", 0.1375, 0.7578, 0.9569], ["O", "1a", 0.1753, 0.2788, 0.7946], ["O", "1a", 0.6396, 0.7752, 0.0909], ["O", "1a", 0.6669, 0.2908, 0.9327], ["O", "1a", 0.8241, 0.9254, 0.3363], ["N", "1a", 0.2698, 0.0792, 0.5067], ["N", "1a", 0.2798, 0.368, 0.2326], ["N", "1a", 0.3171, 0.2301, 0.4158], ["N", "1a", 0.4617, 0.5181, 0.3198], ["S", "1a", 0.6906, 0.5651, 0.5661]], "relaxed_in": "r²SCAN+rVV10", "starting_structure": "a measured one from the Crystallography Open Database"}, "values": {"filled_shells": {"C 2p": {"electrons_per_atom": 2.4, "centre_eV": -5.93, "lower_mark_eV": -9.6, "upper_mark_eV": -2.1}, "H 1s": {"electrons_per_atom": 0.5, "centre_eV": -6.4, "lower_mark_eV": -10.2, "upper_mark_eV": -2.2}, "O 2p": {"electrons_per_atom": 4.7, "centre_eV": -4.44, "lower_mark_eV": -8.8, "upper_mark_eV": -1.5}, "N 2p": {"electrons_per_atom": 3.4, "centre_eV": -5.77, "lower_mark_eV": -10.3, "upper_mark_eV": -1.6}, "S 3p": {"electrons_per_atom": 4.4, "centre_eV": -1.22, "lower_mark_eV": -4.8, "upper_mark_eV": -0.1}}, "shares_within_0.3_eV_of_the_valence_band_top_percent": {"S 3p": 71, "N 2p": 19, "C 2p": 5, "O 2p": 2, "H 1s": 1, "the rest": 2}, "shares_within_0.3_eV_of_the_conduction_band_bottom_percent": {"N 2p": 40, "C 2p": 40, "S 3p": 6, "H 1s": 4, "O 2p": 1, "the rest": 9}, "shares_of_the_highest_filled_state_percent": {"S 3p": 64, "N 2p": 29, "C 2p": 4, "H 1s": 1, "O 2p": 1, "the rest": 1}, "shares_of_the_lowest_empty_state_percent": {"N 2p": 41, "C 2p": 38, "S 3p": 7, "H 1s": 4, "O 2p": 1, "the rest": 10}}, "ground_state": {"method": "r²SCAN+rVV10", "program": "our DFT code", "energy_above_hull_meV_per_atom": 248, "magnetic_order": "none"}, "notes_on_the_results": {"notes": ["What a shell has below the lowest energy that is counted, as in the 2s bands of N, O and F, is left out, so its count can be short. That limit may run through a band here, so the marks and centres of H 1s and N 2p may depend on it."]}, "run_times": {"this_property": ["Our DFT code, r²SCAN+rVV10 single point with density of states (31 atoms, 90 k-points, 792-point k-mesh for the density of states): 71 s on 16 vCPUs (AMD EPYC)."]}}